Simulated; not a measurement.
{"series": "Guests making the same hops into vacancies of amorphous TiSi, in which only the guest changes", "guest": "B", "host": "amorphous TiSi", "what": "One B atom on a site of Ti, hopping into a vacancy of that site's element beside it. A real glass needn't diffuse by vacancies, which can close up, above all when it's warm.", "method": "Plane-wave PAW DFT in our DFT code, in neutral cells at the host's own lattice, with a Gaussian smearing of 0.1 eV and no vibrational terms. r²SCAN relaxed the atoms to about 0.025 eV/Å, and ran climbing-image elastic bands to 0.06, at the one k-point (¼, ¼, ¼) and without the program's default test that a top has only one unstable direction. Its energies are single points with a search for lower electronic states, on a shifted 2×2×2 mesh, with a smooth cutoff centred on 510 eV, and are extrapolated to no smearing. PBEsol and RPBE have the same structures, scaled to the host's volume in that functional, with no relaxation or search of their own, so a very low barrier can come out negative. They start from r²SCAN's state, or for a foreign guest from V to Ni afresh, with a moment on it.", "search": "The learned potential PET-MAD-S 1.6 tried 24 random vacancies, each with up to three of its nearest like atoms. 23 stayed open at both ends of a hop with a barrier, and each took its easiest such hop. r²SCAN ran 12 of them for the host's own atom, and these are among those that it confirmed. So they aren't a fair sample of all its sites, and probably favour that atom over a guest. A guest starts from that atom's band. The potential also relaxed three bowed paths for it, and r²SCAN ran the lowest that went another way, if that was about as low. Other neighbours' hops, and the vacancy's way back round the guest, weren't tried.", "definitions": "The substitution energy is that of exchanging a host atom for the guest, with both elements as reservoirs. It and the binding count from any lower state to which the host relaxed once its atom was put back (host_settled_by_eV). A vacancy's formation energy is against its own element too. The binding is positive where the guest makes the vacancy cheaper to form. The barrier is the path's top over its start. The activation over the host's own atom is the guest's barrier, less that atom's on the same hop and less the binding. An element's reference is its crystal, relaxed in each functional: α-rhombohedral B; hexagonal close-packed Ti. A rate is (kT/h) exp(−barrier/kT), with that prefactor assumed, for a guest that is already at the start. It ignores the hop back, and so is no rate of diffusion. Neighbours lie within 0.45 Å of the sum of the two covalent radii. Charges and volumes are Bader's, and are null where the program warned of unstable basins at or beside the guest, and for Be, whose charges proved erratic. Moments are Hirshfeld's, and in a host that is otherwise no magnet a small one on the cell alone may be an artefact. atoms_near lists those within 3.6 Å of the guest, by their x, y and z from it in Å. band is at the one k-point, and gives each image's distance of the guest from its start in Å, and its energy in eV. Of the other bands, an unfinished one was usually stopped as too high, so its top is no saddle, and one to no well ends under 0.05 eV below its top. band's_warnings are the program's own codes. estimated_change_at_a_relaxed_volume_eV comes from the pressures and the bulk modulus, and isn't included in any value.", "lab_check": "This sort of host hasn't been checked. In metallic glasses, changes between guests in the main method's mean activation over the host's own atom missed those in measured activation energies of diffusion by 105% of their size.", "known_errors": "Sites differ, and one guest's barriers in one host scatter by a median 60% of their mean. A missed path leaves a barrier too high. Twice as many bowed paths from another seed moved 48 barriers by a mean of 0.000 eV (0.0% of their mean size). Going from the one k-point to the mesh moved 1309 barriers of voids and vacancies by a mean of 0.05 eV (5% of their mean size), and a 3×3×3 mesh then moved 16 voids' barriers by a mean of 0.02 eV (1% of their mean size). VASP's r²SCAN, on the same structures, differed from 23 barriers by a mean of 0.005 eV (0.5% of their mean size). The test of a top's order left 13 voids' barriers unchanged, 12 of them in metallic glasses. Three more, in trial cells of nitrides, gave no comparison, as the repeat found a lower start. No larger cell was tried.", "the_host": {"cells": "3 periodic cells with no surface, chosen from four or five for a low energy and no strong Bragg peak, though so small a cell can be partly ordered or demixed. Learned potentials quenched them from the melt (NEP89, under 1 GPa, at about 2, 10 and 30 K/ps). The learned PET-MAD-S 1.6 annealed each briefly and kept whichever of 450 or more local disturbances, swaps of unlike atoms among them, lowered it, and r²SCAN relaxed it to about zero stress. Such a glass can still settle further, and a deposited film can be more porous, less pure or crystalline.", "atoms_in_a_cell": {"Si": 54, "Ti": 54}, "in_r²SCAN_without_spin": {"density_g_cm3": 4.21, "one_cell's_rough_bulk_modulus_GPa": 140, "states_at_the_Fermi_level_per_eV_and_atom": 0.58, "mean_Bader_charges_e": {"Si": -1.16, "Ti": 1.16}}}, "over_the_hops": {"on_Ti_sites": {"substitution_energy_eV": {"count": 4, "mean": {"r²SCAN": 2.52, "PBEsol": 2.52, "RPBE": 2.38}, "r²SCAN's_range": [2.25, 2.88], "r²SCAN's_standard_error": 0.13, "methods'_agreement_beyond_0.05_eV": {"on_each_member's_sign": {"agree": 4, "disagree": 0}, "on_each_pair's_order": {"agree": 4, "disagree": 0, "too_close_to_tell": 2}}}, "binding_to_the_vacancy_eV": {"count": 2, "mean": {"r²SCAN": 0.39, "PBEsol": 0.44, "RPBE": 0.4}, "r²SCAN's_range": [0.01, 0.77], "r²SCAN's_standard_error": 0.38, "methods'_agreement_beyond_0.05_eV": {"on_each_member's_sign": {"agree": 1, "disagree": 0, "too_close_to_tell": 1}, "on_each_pair's_order": {"agree": 1, "disagree": 0}}}, "barrier_eV": {"count": 4, "mean": {"r²SCAN": 1.13, "PBEsol": 1.08, "RPBE": 1.05}, "r²SCAN's_range": [0.68, 1.62], "r²SCAN's_standard_error": 0.24, "methods'_agreement_beyond_0.05_eV": {"on_each_member's_sign": {"agree": 4, "disagree": 0}, "on_each_pair's_order": {"agree": 4, "disagree": 1, "too_close_to_tell": 1}}}, "activation_over_the_host's_own_atom_eV": {"count": 2, "mean": {"r²SCAN": -0.18, "PBEsol": -0.25, "RPBE": -0.17}, "r²SCAN's_range": [-0.88, 0.52], "r²SCAN's_standard_error": 0.7, "methods'_agreement_beyond_0.05_eV": {"on_each_member's_sign": {"agree": 2, "disagree": 0}, "on_each_pair's_order": {"agree": 1, "disagree": 0}}}}}, "hops": [{"hop": 1, "cell": 1, "between_sites_of": "Ti", "doubts": ["At the start, the guest lies over 1 Å from its place in the hop of the host's own atom.", "Some of these results are doubtful; see the notes after them."], "barrier_eV": {"r²SCAN": 0.68, "PBEsol": 0.68, "RPBE": 0.66}, "end_over_start_eV": {"r²SCAN": -0.02, "PBEsol": -0.07, "RPBE": -0.04}, "substitution_energy_eV": {"r²SCAN": 2.42, "PBEsol": 2.32, "RPBE": 2.23}, "binding_to_the_vacancy_eV": {"r²SCAN": 0.77, "PBEsol": 0.76, "RPBE": 0.7}, "activation_over_the_host's_own_atom_eV": {"r²SCAN": -0.88, "PBEsol": -0.91, "RPBE": -0.74}, "barrier_of_the_host's_own_atom_eV": {"r²SCAN": 0.79, "PBEsol": 0.83, "RPBE": 0.7}, "vacancy's_formation_energy_with_no_guest_eV": {"r²SCAN": 2.57, "PBEsol": 2.69, "RPBE": 2.38}, "log10_of_the_hop's_rate_per_s": {"100 °C": {"r²SCAN": 3.7, "PBEsol": 3.8, "RPBE": 4.0, "spread": 0.3}, "400 °C": {"r²SCAN": 8.1, "PBEsol": 8.1, "RPBE": 8.2, "spread": 0.1}}, "in_r²SCAN": {"with_no_vacancy": {"distance_from_the_site_Å": 0.7, "neighbours": {"Si": {"count": 2, "shortest_Å": 2.16, "mean_Å": 2.2}, "Ti": {"count": 5, "shortest_Å": 2.48, "mean_Å": 2.57}}, "charge_e": -1.18, "volume_Å³": 14.1, "moment_μB": 0.0}, "at_the_start": {"neighbours": {"Si": {"count": 2, "shortest_Å": 2.04, "mean_Å": 2.05}, "Ti": {"count": 4, "shortest_Å": 2.34, "mean_Å": 2.39}}, "charge_e": -1.74, "volume_Å³": 15.3, "moment_μB": 0.0, "atoms_near": "Si -0.97 -1.73 0.48; Si 0.09 1.74 1.12; Ti 2.24 0.63 0.22; Ti -2.18 0.83 0.23; Ti 0.44 -0.61 2.24; Ti -0.47 -1.06 -2.24; Si 1.11 -2.58 -0.94; Si -1.76 1.13 -2.39; Si -0.76 2.94 -1.06; Si 2.62 -1.76 0.70; Si -2.19 -0.05 2.65"}, "at_the_top": {"neighbours": {"Si": {"count": 2, "shortest_Å": 2.09, "mean_Å": 2.11}, "Ti": {"count": 2, "shortest_Å": 2.29, "mean_Å": 2.29}}, "charge_e": -1.23, "volume_Å³": 16.1, "moment_μB": 0.0, "atoms_near": "Si -0.53 -2.02 0.15; Si 1.08 -0.96 1.56; Ti -1.84 -0.43 -1.29; Ti 1.00 1.49 1.44; Si -0.07 0.61 -2.96; Si 2.16 -2.21 -0.33; Si -2.52 -0.93 1.59; Si 1.67 2.56 -0.75; Ti 0.93 -1.72 -2.57; Ti -0.61 2.77 -1.79; Ti -0.94 0.19 3.22"}, "moving_most_across_the_top": "the guest", "at_the_end": {"neighbours": {"Si": {"count": 3, "shortest_Å": 2.06, "mean_Å": 2.15}, "Ti": {"count": 4, "shortest_Å": 2.27, "mean_Å": 2.45}}, "charge_e": -1.59, "volume_Å³": 13.6, "moment_μB": 0.0}, "jump_Å": 5.19, "neighbours_left_behind": 6, "other_atoms_that_moved_over_1_Å": [], "band": [[0.0, 0.0], [0.8, 0.25], [1.2, 0.26], [1.9, 0.72], [2.5, 0.61], [2.7, 0.31], [3.1, 0.08], [3.5, 0.44], [4.1, 0.53], [4.6, 0.44], [5.2, 0.0]], "band's_warnings": ["neb_end_point"], "other_bands'_tops_eV": ["1.12"], "moved_with_spin": false, "rise_in_the_cell's_pressure_from_start_to_top_GPa": 0.04, "estimated_change_at_a_relaxed_volume_eV": {"barrier": 0.0}}, "notes_on_the_results": {"doubts": ["At the end, the guest lies over 1 Å from its place in the hop of the host's own atom."]}}, {"hop": 2, "cell": 1, "between_sites_of": "Ti", "left_the_site": "With no vacancy beside it, the guest slid 1.4 Å off the site.", "no_binding": "Beside the vacancy the guest led to an arrangement that is lower for the host's own atom too, and that gain would count as binding.", "doubts": ["At the start, the guest lies over 1 Å from its place in the hop of the host's own atom."], "barrier_eV": {"r²SCAN": 0.73, "PBEsol": 0.52, "RPBE": 0.66}, "end_over_start_eV": {"r²SCAN": -0.38, "PBEsol": -0.32, "RPBE": -0.35}, "substitution_energy_eV": {"r²SCAN": 2.88, "PBEsol": 2.76, "RPBE": 2.68}, "barrier_of_the_host's_own_atom_eV": {"r²SCAN": 0.69, "PBEsol": 0.48, "RPBE": 0.59}, "vacancy's_formation_energy_with_no_guest_eV": {"r²SCAN": 2.22, "PBEsol": 2.21, "RPBE": 2.04}, "log10_of_the_hop's_rate_per_s": {"100 °C": {"r²SCAN": 3.0, "PBEsol": 5.9, "RPBE": 3.9, "spread": 2.9}, "400 °C": {"r²SCAN": 7.6, "PBEsol": 9.3, "RPBE": 8.2, "spread": 1.7}}, "in_r²SCAN": {"with_no_vacancy": {"distance_from_the_site_Å": 1.4, "neighbours": {"Si": {"count": 4, "shortest_Å": 2.04, "mean_Å": 2.18}, "Ti": {"count": 3, "shortest_Å": 2.31, "mean_Å": 2.47}}, "charge_e": -1.59, "volume_Å³": 13.3, "moment_μB": 0.0}, "at_the_start": {"neighbours": {"Si": {"count": 4, "shortest_Å": 2.03, "mean_Å": 2.09}, "Ti": {"count": 2, "shortest_Å": 2.35, "mean_Å": 2.35}}, "charge_e": -1.8, "volume_Å³": 13.6, "moment_μB": 0.0, "atoms_near": "Si -0.24 -1.50 -1.35; Si -1.74 0.17 1.09; Si 0.76 1.59 -1.07; Si 1.94 -0.90 -0.64; Ti -1.59 0.88 -1.49; Ti 0.05 1.98 1.27; Si -0.23 0.15 2.99; Ti -2.38 -1.95 -0.06; Si 2.75 1.16 1.04; Si -0.37 -2.68 1.72; Ti 1.09 0.16 -3.25; Si -2.49 2.50 0.57"}, "at_the_top": {"neighbours": {"Si": {"count": 3, "shortest_Å": 2.16, "mean_Å": 2.22}, "Ti": {"count": 2, "shortest_Å": 2.36, "mean_Å": 2.44}}, "charge_e": -0.96, "volume_Å³": 13.5, "moment_μB": 0.0, "atoms_near": "Si 1.09 1.67 -0.82; Si 0.45 -0.40 -2.13; Si -1.84 0.77 1.10; Ti 0.48 1.56 1.70; Ti -0.79 -1.22 2.07; Si 1.75 -0.65 2.06; Ti 0.12 -2.71 -1.04; Si -2.14 -2.00 -0.10; Ti -1.66 2.74 -0.49; Si 1.14 -2.81 1.37; Si -3.27 0.69 -0.76; Si -0.84 2.03 -2.71; Si -1.79 -0.80 -2.94"}, "moving_most_across_the_top": "the guest", "at_the_end": {"neighbours": {"Si": {"count": 4, "shortest_Å": 2.06, "mean_Å": 2.12}, "Ti": {"count": 4, "shortest_Å": 2.46, "mean_Å": 2.64}}, "charge_e": -1.72, "volume_Å³": 14.1, "moment_μB": 0.0}, "jump_Å": 4.35, "neighbours_left_behind": 5, "other_atoms_that_moved_over_1_Å": ["Ti 1.2", "Ti 1.1", "Si 1.0"], "band": [[0.0, 0.0], [1.1, 0.07], [1.6, 0.46], [1.8, 0.28], [1.8, 0.14], [1.8, 0.55], [2.4, 0.72], [3.2, 0.49], [3.6, 0.37], [4.1, -0.21], [4.3, -0.39]], "band's_warnings": ["neb_end_point"], "other_bands'_tops_eV": ["0.72"], "moved_with_spin": false, "rise_in_the_cell's_pressure_from_start_to_top_GPa": -0.69, "estimated_change_at_a_relaxed_volume_eV": {"barrier": -0.07}}, "notes_on_the_results": {"doubts": ["At the end, a host atom lies over 1 Å from its place in the hop of the host's own atom."]}}, {"hop": 3, "cell": 2, "between_sites_of": "Ti", "left_the_site": "With no vacancy beside it, the guest slid 1.4 Å off the site.", "doubts": ["At the start, the guest lies over 1 Å from its place in the hop of the host's own atom.", "Some of these results are doubtful; see the notes after them."], "barrier_eV": {"r²SCAN": 1.62, "PBEsol": 1.58, "RPBE": 1.49}, "end_over_start_eV": {"r²SCAN": -0.02, "PBEsol": -0.08, "RPBE": -0.01}, "substitution_energy_eV": {"r²SCAN": 2.25, "PBEsol": 2.29, "RPBE": 2.2}, "binding_to_the_vacancy_eV": {"r²SCAN": 0.01, "PBEsol": 0.12, "RPBE": 0.09}, "activation_over_the_host's_own_atom_eV": {"r²SCAN": 0.52, "PBEsol": 0.41, "RPBE": 0.4}, "barrier_of_the_host's_own_atom_eV": {"r²SCAN": 1.09, "PBEsol": 1.05, "RPBE": 1.0}, "vacancy's_formation_energy_with_no_guest_eV": {"r²SCAN": 1.97, "PBEsol": 2.03, "RPBE": 1.84}, "log10_of_the_hop's_rate_per_s": {"100 °C": {"r²SCAN": -9.0, "PBEsol": -8.5, "RPBE": -7.2, "spread": 1.8}, "400 °C": {"r²SCAN": 1.0, "PBEsol": 1.3, "RPBE": 2.0, "spread": 1.0}}, "in_r²SCAN": {"with_no_vacancy": {"distance_from_the_site_Å": 1.4, "neighbours": {"Si": {"count": 3, "shortest_Å": 2.1, "mean_Å": 2.17}, "Ti": {"count": 4, "shortest_Å": 2.24, "mean_Å": 2.44}}, "charge_e": -1.45, "volume_Å³": 14.3, "moment_μB": 0.0}, "at_the_start": {"neighbours": {"Si": {"count": 4, "shortest_Å": 2.08, "mean_Å": 2.14}, "Ti": {"count": 3, "shortest_Å": 2.29, "mean_Å": 2.37}}, "charge_e": -1.83, "volume_Å³": 13.7, "moment_μB": 0.0, "cell's_moment_μB": 0.7, "atoms_near": "Si -1.37 1.43 -0.63; Si 1.46 -0.38 -1.43; Si -0.67 -1.43 1.44; Si -0.34 1.21 1.89; Ti 1.79 -0.30 1.40; Ti -1.81 -1.06 -1.00; Ti 1.11 2.25 0.04; Si -2.57 0.17 1.77; Si -0.42 1.38 -2.88; Si 3.40 0.83 -0.45; Si -0.40 -2.01 -2.91"}, "at_the_top": {"neighbours": {"Si": {"count": 2, "shortest_Å": 1.98, "mean_Å": 2.0}, "Ti": {"count": 2, "shortest_Å": 2.29, "mean_Å": 2.42}}, "charge_e": -1.58, "volume_Å³": 15.5, "moment_μB": 0.0, "cell's_moment_μB": 0.7, "atoms_near": "Si 0.67 1.10 -1.49; Si -1.24 -0.06 1.60; Ti 1.11 1.10 1.68; Ti -2.34 0.31 -0.95; Si 1.47 -1.40 1.74; Si 1.28 -2.51 -0.46; Ti 2.86 -0.42 -0.24; Si -1.10 -0.63 -2.91; Ti 1.42 -1.12 -2.89; Si -0.99 2.58 2.03; Si 2.65 2.20 -0.25; Si -2.08 2.78 -0.53"}, "moving_most_across_the_top": "the guest", "at_the_end": {"neighbours": {"Si": {"count": 4, "shortest_Å": 2.06, "mean_Å": 2.1}, "Ti": {"count": 3, "shortest_Å": 2.4, "mean_Å": 2.51}}, "charge_e": -1.96, "volume_Å³": 14.8, "moment_μB": 0.0}, "jump_Å": 3.85, "neighbours_left_behind": 6, "other_atoms_that_moved_over_1_Å": [], "band": [[0.0, 0.0], [0.7, 0.81], [1.6, 1.61], [2.4, 1.19], [2.4, 0.98], [2.4, 0.98], [2.8, 1.13], [3.1, 1.22], [3.2, 1.02], [3.5, 1.17], [3.9, -0.02]], "other_bands'_tops_eV": ["1.62"], "moved_with_spin": false, "rise_in_the_cell's_pressure_from_start_to_top_GPa": 0.12, "estimated_change_at_a_relaxed_volume_eV": {"barrier": 0.01}}, "notes_on_the_results": {"doubts": ["At the end, the guest lies over 1 Å from its place in the hop of the host's own atom."]}}, {"hop": 4, "cell": 3, "between_sites_of": "Ti", "left_the_site": "With no vacancy beside it, the guest slid 2.2 Å off the site.", "no_binding": "The guest's places with and without the vacancy are 1.9 Å apart, so the difference between two sites would count as binding.", "doubts": ["At the start, the guest lies over 1 Å from its place in the hop of the host's own atom.", "Some of these results are doubtful; see the notes after them."], "barrier_eV": {"r²SCAN": 1.47, "PBEsol": 1.54, "RPBE": 1.38}, "end_over_start_eV": {"r²SCAN": -0.31, "PBEsol": -0.25, "RPBE": -0.2}, "substitution_energy_eV": {"r²SCAN": 2.53, "PBEsol": 2.71, "RPBE": 2.41}, "barrier_of_the_host's_own_atom_eV": {"r²SCAN": 1.08, "PBEsol": 1.18, "RPBE": 1.02}, "vacancy's_formation_energy_with_no_guest_eV": {"r²SCAN": 2.47, "PBEsol": 2.56, "RPBE": 2.29}, "log10_of_the_hop's_rate_per_s": {"100 °C": {"r²SCAN": -6.9, "PBEsol": -7.9, "RPBE": -5.8, "spread": 2.1}, "400 °C": {"r²SCAN": 2.2, "PBEsol": 1.6, "RPBE": 2.8, "spread": 1.2}}, "in_r²SCAN": {"with_no_vacancy": {"distance_from_the_site_Å": 2.2, "neighbours": {"Si": {"count": 2, "shortest_Å": 2.0, "mean_Å": 2.02}, "Ti": {"count": 5, "shortest_Å": 2.28, "mean_Å": 2.53}}, "charge_e": -1.84, "volume_Å³": 15.6, "moment_μB": 0.0}, "at_the_start": {"neighbours": {"Si": {"count": 2, "shortest_Å": 1.99, "mean_Å": 2.01}, "Ti": {"count": 5, "shortest_Å": 2.22, "mean_Å": 2.34}}, "charge_e": -2.19, "volume_Å³": 14.8, "moment_μB": 0.0, "atoms_near": "Si -1.66 -0.64 -0.89; Si 0.30 1.54 1.30; Ti 1.95 0.84 -0.62; Ti 0.62 -2.15 -0.67; Ti 1.25 -0.77 1.82; Ti -1.47 -0.54 1.77; Ti -0.63 2.12 -0.99; Ti 0.14 -0.72 -3.26; Si -1.88 0.80 -2.83; Si 2.78 1.22 1.76; Si 2.62 -1.08 -2.17; Si -0.02 -3.12 1.78"}, "at_the_top": {"neighbours": {"Si": {"count": 2, "shortest_Å": 1.9, "mean_Å": 1.91}, "Ti": {"count": 5, "shortest_Å": 2.21, "mean_Å": 2.41}}, "charge_e": -2.36, "volume_Å³": 15.4, "moment_μB": 0.0, "atoms_near": "Si 1.15 1.13 1.00; Si -0.65 -1.06 -1.46; Ti -1.28 -1.01 1.49; Ti -0.21 1.70 -1.52; Ti 1.50 -1.43 1.16; Ti 2.09 0.13 -1.19; Ti -1.20 2.22 1.16; Si 0.20 0.62 3.23; Ti 1.14 -2.88 -1.38; Si 3.38 0.35 1.08; Si -3.34 0.49 1.23"}, "moving_most_across_the_top": "the guest", "at_the_end": {"neighbours": {"Si": {"count": 4, "shortest_Å": 2.03, "mean_Å": 2.12}, "Ti": {"count": 3, "shortest_Å": 2.24, "mean_Å": 2.3}}, "charge_e": -1.97, "volume_Å³": 13.9, "moment_μB": 0.0}, "jump_Å": 2.12, "neighbours_left_behind": 3, "other_atoms_that_moved_over_1_Å": ["Si 1.2", "Si 1.2", "Si 1.1"], "band": [[0.0, 0.0], [0.1, 0.08], [1.0, 1.39], [1.3, 1.3], [1.3, 1.38], [1.3, 1.22], [1.3, 0.91], [1.2, 0.8], [1.2, 0.89], [1.9, 0.31], [2.1, -0.39]], "other_bands'_tops_eV": ["1.93"], "moved_with_spin": false, "rise_in_the_cell's_pressure_from_start_to_top_GPa": 0.63, "estimated_change_at_a_relaxed_volume_eV": {"barrier": 0.0}}, "notes_on_the_results": {"doubts": ["At the end, the guest lies over 1 Å from its place in the hop of the host's own atom."]}}], "run_times": ["r²SCAN relaxations and elastic bands in our DFT code, for a hop into a vacancy, 4 runs (107 atoms): 23 to 32 s each on one H200.", "searches for lower electronic states, and single points in r²SCAN, PBEsol and RPBE, in our DFT code, 6 runs (107 to 108 atoms): 31 to 106 s each on one H200.", "a search for paths on the learned potential PET-MAD-S 1.6, 4 runs (107 atoms): 515 to 959 s each on 4 vCPUs (AMD EPYC, Intel Xeon).", "r²SCAN relaxations and elastic bands in our DFT code, for a hop into a vacancy, 4 runs (107 atoms): 59 to 161 s each on one H100.", "searches for lower electronic states, and single points in r²SCAN, PBEsol and RPBE, in our DFT code, 9 runs (107 to 108 atoms): 30 to 111 s each on one H100.", "r²SCAN relaxations in our DFT code, of a guest on the host's site, 4 runs (108 atoms): 286 to 491 s each on 8 vCPUs (AMD EPYC, Intel Xeon).", "r²SCAN relaxation of an element's crystal in our DFT code, 2 runs (2 to 12 atoms): 8 to 12 s each on 8 vCPUs (AMD EPYC).", "PBEsol relaxation of an element's crystal in our DFT code, 2 runs (2 to 12 atoms): 7 to 8 s each on 8 vCPUs (AMD EPYC).", "RPBE relaxation of an element's crystal in our DFT code, 2 runs (2 to 12 atoms): 7 to 8 s each on 8 vCPUs (AMD EPYC)."]}